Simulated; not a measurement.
{"material": "amorphous Si₀.₉Dy₀.₁O₁.₉₅ on monolayer WS₂", "family": "amorphous insulators on monolayer channels", "design": {"channel": "WS2", "host": "Si", "guest": "Dy", "share": 0.1, "nitrogen": 0}, "what": "one periodic stack of amorphous Si₀.₉Dy₀.₁O₁.₉₅ and monolayer WS₂, with two interfaces", "formula": "Dy4W12H8O86S24Si38", "method": "A stack is periodic, with one perfect trigonal prismatic sheet of 12 formula units between the two faces of a film of the insulator. The film was melted and quenched alone by the learned potential PET-MAD, with every mass set to 25 u, and four hydrogens on each face, which extra anions balance (two H₂O in an oxide). Restraints kept it within 21 Å, the anions apart, and each hydrogen on an anion near its face. That potential, with D3's dispersion, laid the sheet on the film and set the stack's height. Then r²SCAN+rVV10 relaxed its atoms for up to about eight steps at Γ, and r²SCAN at one other k-point lined up the sheet and the film's middle by the potentials at their atoms. The insulator's edges are medians over 6 cells of the glass alone, which PET-MAD quenched and r²SCAN relaxed. They are from PBE0 with 1/ε∞ of exact exchange, in one snapshot of PET-MAD's zero-point and 300 K vibrations. The sheet is cut from the 2H crystal, as r²SCAN+rVV10 relaxes that. Its edges are the free sheet's in HSE06, each moved as spin–orbit coupling moves r²SCAN's. The code is our DFT code, but for the crystal, the spin–orbit shifts and the glass's ε∞, which are VASP's.", "check_against_measurements": {"summary": "This method failed its check, against 20 barriers for holes by photoemission on MoS₂ and WS₂ of one or more layers. A change of insulator was 1.31 eV off (root mean square), where 0.5 was allowed and predicting no change gives 1.28. The values were 1.0 eV off, and the worst, one each of TiO₂ and ZnO, 2.5 eV. Three changes of channel on silica were 0.95 eV off, against 0.57. Six conduction edges by internal photoemission were from 0.4 eV too low to 1.4 eV too high. These figures are from before hydrogen was tethered to the anions in the melt. The channel's gap, which the barrier for electrons subtracts, is unchecked, as are the density, the permittivity and the bonds.", "properties": {}}, "known_limit": "Where our DFT code holds a lanthanide's 4f shell in the core, it uses pslibrary's PAW files with an added f projector. That projector was set by agreement with VASP, so a repeat in VASP isn't wholly independent.", "caveats": ["The barriers rest on the dipoles of the film's faces, which the potential and the assumed amount of hydrogen set, and the standard errors leave that out. The potential feels no long-range field, and nothing keeps a film unpolarised. So a stack's barriers are for the film's middle, between faces whose own can differ by 2 eV. An insulator that is grown on a sheet may meet it quite differently, and its screening of the sheet's gap isn't included.", "A stack has a gap if r²SCAN gives it over 0.3 eV at its one k-point. The others are averaged in, and the mean is unsound if they are the majority.", "The learned potential treated Dy as Y. DFT has Dy with its 4f shell in the core, so the edges leave out any 4f levels.", "By our own rule, a cell is partly crystallised if its cations' strongest Bragg peak is over half a perfect crystal's. Glassy ones have 0.15 to 0.4 of it, and some lie between.", "The hybrid's gaps of these glasses can miss those of real films by about 2 eV either way. Silica's is 9.9 eV against a measured 8.9 (Afanas'ev and Stesmans, 2000).", "The quick quench leaves defects in some films, such as molecules of water, or silicon with under four anions."], "against_photoemission": "This very pair wasn't compared. In the check's SiO₂ on monolayer WS₂, the barrier for holes is 0.97 eV above one group's measured value. In the check's SiO₂ on multilayer WS₂, the insulator's conduction edge over the channel's valence edge is 0.59 eV above one group's measured value, and the barrier for holes is 0.85 eV above one group's measured value. This design may miss by another amount.", "this_stack": {"electron_barrier_ev": 2.2, "hole_barrier_ev": 4.579, "r2scan_gap_at_one_k_point_ev": 2.482}, "mean_of_all_stacks": {"electron_barrier_ev": 2.61, "hole_barrier_ev": 4.168, "percent_with_a_gap": 100.0}, "partly_crystallised": false, "strongest_bragg_peak_of_the_cations": 0.212, "closest_pair_across_without_hydrogen": {"atoms": "S–O", "angstrom": 2.93}, "hydrogens_on_no_anion": 0, "oxygens_with_two_or_more_hydrogens": 0, "silicons_with_under_four_anions": 0, "quench_ps": 14.1, "structure_from_learned_potential": {"lattice_angstrom": [[10.97, 0.0, 0.0], [-5.485, 9.5, 0.0], [0.0, 0.0, 28.368]], "sites_fractional": [["W", 0.1665, 0.6677, 0.0502], ["S", 0.8325, 0.335, 0.9954], ["S", 0.8338, 0.3348, 0.1052], ["W", 0.3337, 0.0017, 0.0504], ["S", 0.9991, 0.668, 0.9957], ["S", 0.001, 0.668, 0.1056], ["W", 0.1674, 0.1679, 0.0506], ["S", 0.8339, 0.8355, 0.9969], ["S", 0.8333, 0.8344, 0.1061], ["W", 0.3332, 0.5006, 0.0503], ["S", 0.9998, 0.1667, 0.9955], ["S", 0.0008, 0.1691, 0.1056], ["W", 0.4997, 0.8342, 0.0507], ["S", 0.1669, 0.5015, 0.995], ["S", 0.1658, 0.5001, 0.1044], ["W", 0.4996, 0.3337, 0.051], ["S", 0.1662, 0.0006, 0.9955], ["S", 0.1673, 0.0013, 0.1057], ["W", 0.6663, 0.6674, 0.051], ["S", 0.3341, 0.3346, 0.9955], ["S", 0.3331, 0.3354, 0.1058], ["W", 0.8337, 0.0018, 0.0512], ["S", 0.501, 0.668, 0.9957], ["S", 0.4986, 0.6671, 0.1055], ["W", 0.666, 0.1677, 0.0507], ["S", 0.3337, 0.8344, 0.9953], ["S", 0.333, 0.8345, 0.1051], ["W", 0.8332, 0.5012, 0.0508], ["S", 0.5004, 0.1685, 0.9955], ["S", 0.4996, 0.1673, 0.1059], ["W", 0.0006, 0.8349, 0.051], ["S", 0.6662, 0.5006, 0.9964], ["S", 0.6668, 0.5014, 0.1061], ["W", 0.9997, 0.334, 0.0499], ["S", 0.6672, 0.001, 0.9959], ["S", 0.6658, 0.0008, 0.1058], ["O", 0.3217, 0.5233, 0.2492], ["O", 0.7371, 0.6424, 0.8222], ["Si", 0.7598, 0.401, 0.3874], ["Si", 0.4146, 0.8553, 0.4956], ["Si", 0.0469, 0.4692, 0.6455], ["Si", 0.3847, 0.8615, 0.6777], ["O", 0.5487, 0.0948, 0.4287], ["O", 0.0671, 0.8171, 0.8405], ["O", 0.4965, 0.9742, 0.7154], ["Si", 0.2945, 0.5384, 0.3697], ["Si", 0.7147, 0.0673, 0.544], ["Si", 0.2564, 0.8428, 0.3091], ["O", 0.2774, 0.3184, 0.7225], ["Si", 0.4248, 0.4269, 0.7481], ["O", 0.2585, 0.025, 0.4179], ["O", 0.523, 0.4478, 0.5732], ["Si", 0.2319, 0.372, 0.4589], ["O", 0.7992, 0.2825, 0.8519], ["Si", 0.3512, 0.42, 0.2817], ["Si", 0.1778, 0.1058, 0.3987], ["O", 0.8234, 0.2121, 0.5151], ["O", 0.0724, 0.3375, 0.4685], ["O", 0.1524, 0.5473, 0.364], ["Si", 0.78, 0.8611, 0.6885], ["O", 0.321, 0.1822, 0.8715], ["O", 0.3223, 0.4149, 0.5076], ["O", 0.5198, 0.4764, 0.2864], ["O", 0.6971, 0.1392, 0.7713], ["O", 0.914, 0.5379, 0.3799], ["O", 0.1632, 0.5853, 0.6086], ["O", 0.8069, 0.0877, 0.4255], ["O", 0.2824, 0.2537, 0.2646], ["O", 0.0719, 0.8287, 0.6704], ["O", 0.8379, 0.8087, 0.7298], ["O", 0.7886, 0.422, 0.7914], ["O", 0.785, 0.2253, 0.2489], ["Si", 0.4807, 0.5128, 0.5281], ["O", 0.7688, 0.8274, 0.4312], ["Si", 0.088, 0.7192, 0.7014], ["O", 0.3404, 0.8766, 0.359], ["O", 0.0478, 0.9649, 0.5557], ["O", 0.5551, 0.4213, 0.8779], ["O", 0.6432, 0.3229, 0.6206], ["O", 0.9359, 0.4792, 0.2077], ["O", 0.4398, 0.7539, 0.6625], ["Si", 0.4661, 0.63, 0.6811], ["O", 0.9676, 0.0411, 0.4816], ["O", 0.2247, 0.6476, 0.1936], ["O", 0.2915, 0.4239, 0.3337], ["O", 0.4974, 0.7728, 0.2133], ["Si", 0.2349, 0.3387, 0.6689], ["O", 0.386, 0.165, 0.5793], ["Si", 0.6913, 0.2504, 0.8058], ["Si", 0.1052, 0.7174, 0.8085], ["O", 0.6354, 0.7028, 0.6674], ["O", 0.903, 0.3599, 0.6173], ["O", 0.233, 0.1462, 0.3456], ["O", 0.3183, 0.7661, 0.276], ["O", 0.039, 0.559, 0.8323], ["Dy", 0.2082, 0.0159, 0.6241], ["O", 0.8353, 0.7113, 0.5384], ["O", 0.0217, 0.7986, 0.4757], ["O", 0.0023, 0.5556, 0.6817], ["O", 0.0075, 0.0207, 0.3948], ["O", 0.224, 0.2405, 0.4317], ["O", 0.8038, 0.9813, 0.553], ["O", 0.653, 0.4275, 0.3557], ["Si", 0.0333, 0.5692, 0.3398], ["Si", 0.876, 0.4539, 0.8436], ["Si", 0.4522, 0.2995, 0.8412], ["O", 0.354, 0.9639, 0.4918], ["O", 0.0421, 0.4826, 0.5313], ["O", 0.536, 0.2234, 0.8179], ["O", 0.3528, 0.9367, 0.6364], ["Si", 0.8817, 0.9914, 0.432], ["Si", 0.6643, 0.0676, 0.719], ["O", 0.7551, 0.2553, 0.3759], ["Si", 0.153, 0.6351, 0.5559], ["O", 0.6301, 0.3158, 0.5303], ["O", 0.0925, 0.7276, 0.3206], ["O", 0.568, 0.4392, 0.7296], ["O", 0.583, 0.5018, 0.4847], ["Si", 0.7037, 0.568, 0.8724], ["O", 0.1939, 0.1993, 0.6408], ["O", 0.7311, 0.969, 0.7093], ["Si", 0.5955, 0.3586, 0.4807], ["O", 0.5727, 0.9515, 0.518], ["Si", 0.5331, 0.3013, 0.5785], ["O", 0.0429, 0.2236, 0.5512], ["Si", 0.8506, 0.3938, 0.2548], ["O", 0.2497, 0.7605, 0.7112], ["Dy", 0.8059, 0.674, 0.4581], ["Dy", 0.7698, 0.6016, 0.7518], ["O", 0.3006, 0.7199, 0.5262], ["Si", 0.3391, 0.6762, 0.2339], ["O", 0.2728, 0.7897, 0.8062], ["Si", 0.7384, 0.2499, 0.629], ["Si", 0.3092, 0.1444, 0.298], ["O", 0.3749, 0.4877, 0.6504], ["O", 0.4268, 0.8119, 0.4408], ["O", 0.6046, 0.961, 0.3675], ["Si", 0.6811, 0.0994, 0.4004], ["O", 0.7282, 0.4195, 0.443], ["O", 0.4031, 0.3759, 0.803], ["O", 0.4433, 0.5865, 0.7369], ["O", 0.4797, 0.2205, 0.3023], ["O", 0.9642, 0.4576, 0.2973], ["O", 0.4287, 0.6922, 0.3598], ["O", 0.3086, 0.5033, 0.4234], ["O", 0.8249, 0.524, 0.8833], ["O", 0.1112, 0.3828, 0.6706], ["O", 0.7272, 0.1988, 0.6826], ["O", 0.261, 0.9809, 0.285], ["O", 0.4489, 0.2369, 0.4614], ["O", 0.5367, 0.6727, 0.5392], ["Dy", 0.7093, 0.7526, 0.5901], ["O", 0.0239, 0.6944, 0.7568], ["Si", 0.9731, 0.0575, 0.5378], ["Si", 0.3982, 0.0745, 0.4492], ["O", 0.6835, 0.1134, 0.5941], ["O", 0.7098, 0.6769, 0.9128], ["Si", 0.4497, 0.8353, 0.3836], ["Si", 0.0065, 0.8056, 0.5313], ["O", 0.8557, 0.9091, 0.6385], ["O", 0.0919, 0.7451, 0.5605], ["O", 0.7213, 0.4201, 0.2663], ["Si", 0.594, 0.3871, 0.3017], ["Si", 0.9944, 0.3197, 0.5188], ["H", 0.5489, 0.8654, 0.2267], ["H", 0.1248, 0.5875, 0.2], ["H", 0.8506, 0.1936, 0.2421], ["H", 0.8938, 0.4363, 0.1776], ["H", 0.9719, 0.7992, 0.8377], ["H", 0.2603, 0.0918, 0.8575], ["H", 0.3111, 0.7899, 0.7755], ["H", 0.7407, 0.7697, 0.9007]]}, "structure_after_r2scan": {"lattice_angstrom": [[10.97, 0.0, 0.0], [-5.485, 9.5, 0.0], [0.0, 0.0, 28.368]], "sites_fractional": [["W", 0.1618, 0.6486, 0.0478], ["S", 0.8279, 0.3157, 0.9924], ["S", 0.8285, 0.3156, 0.1028], ["W", 0.3287, 0.9825, 0.0476], ["S", 0.9954, 0.6495, 0.9926], ["S", 0.9957, 0.6488, 0.1033], ["W", 0.162, 0.1489, 0.0478], ["S", 0.8297, 0.8167, 0.9933], ["S", 0.8284, 0.8154, 0.1036], ["W", 0.3281, 0.4817, 0.0475], ["S", 0.9948, 0.1481, 0.9925], ["S", 0.9958, 0.1496, 0.1032], ["W", 0.4948, 0.8151, 0.0479], ["S", 0.1616, 0.4821, 0.9921], ["S", 0.1612, 0.4809, 0.1026], ["W", 0.4953, 0.3156, 0.0477], ["S", 0.1615, 0.982, 0.9925], ["S", 0.1627, 0.9829, 0.1032], ["W", 0.6618, 0.6491, 0.0479], ["S", 0.3286, 0.3152, 0.9922], ["S", 0.3287, 0.3157, 0.103], ["W", 0.8288, 0.9825, 0.0483], ["S", 0.4949, 0.6488, 0.9927], ["S", 0.4943, 0.6478, 0.103], ["W", 0.661, 0.1486, 0.0478], ["S", 0.3285, 0.8154, 0.9924], ["S", 0.3284, 0.8159, 0.1029], ["W", 0.8286, 0.4829, 0.0478], ["S", 0.4953, 0.1492, 0.9922], ["S", 0.4948, 0.1489, 0.1031], ["W", 0.9957, 0.8159, 0.0482], ["S", 0.662, 0.4829, 0.9927], ["S", 0.6617, 0.4822, 0.1032], ["W", 0.9952, 0.3153, 0.0474], ["S", 0.662, 0.9819, 0.9927], ["S", 0.6611, 0.9821, 0.1033], ["O", 0.3296, 0.529, 0.2518], ["O", 0.7021, 0.6276, 0.8174], ["Si", 0.7717, 0.4118, 0.3891], ["Si", 0.419, 0.8646, 0.4959], ["Si", 0.0494, 0.4795, 0.6466], ["Si", 0.3919, 0.8741, 0.6832], ["O", 0.5535, 0.1046, 0.4289], ["O", 0.0674, 0.8407, 0.8422], ["O", 0.5064, 0.9813, 0.7216], ["Si", 0.3055, 0.5451, 0.3701], ["Si", 0.7186, 0.0776, 0.545], ["Si", 0.2646, 0.8474, 0.3089], ["O", 0.2787, 0.3235, 0.7194], ["Si", 0.4269, 0.4255, 0.7458], ["O", 0.2635, 0.0345, 0.4169], ["O", 0.5186, 0.4447, 0.5736], ["Si", 0.2344, 0.3767, 0.4588], ["O", 0.8037, 0.3013, 0.8546], ["Si", 0.3623, 0.4261, 0.2827], ["Si", 0.1733, 0.1069, 0.3987], ["O", 0.8272, 0.2222, 0.5161], ["O", 0.0766, 0.3457, 0.4698], ["O", 0.1639, 0.5526, 0.3621], ["Si", 0.7864, 0.87, 0.6889], ["O", 0.3141, 0.1649, 0.8658], ["O", 0.3248, 0.4157, 0.5074], ["O", 0.5309, 0.4818, 0.2866], ["O", 0.7183, 0.1542, 0.7732], ["O", 0.9287, 0.5455, 0.3832], ["O", 0.1649, 0.5961, 0.6096], ["O", 0.811, 0.0978, 0.4282], ["O", 0.2929, 0.2597, 0.266], ["O", 0.0775, 0.8353, 0.671], ["O", 0.8417, 0.8133, 0.7294], ["O", 0.7941, 0.4334, 0.7916], ["O", 0.7859, 0.2109, 0.2605], ["Si", 0.4813, 0.515, 0.5292], ["O", 0.7656, 0.8365, 0.4387], ["Si", 0.0929, 0.7296, 0.7046], ["O", 0.3485, 0.8809, 0.359], ["O", 0.0505, 0.9742, 0.5576], ["O", 0.5417, 0.4085, 0.8765], ["O", 0.6401, 0.325, 0.6216], ["O", 0.9277, 0.4516, 0.2098], ["O", 0.4415, 0.7634, 0.6662], ["Si", 0.4697, 0.6381, 0.6817], ["O", 0.9746, 0.0556, 0.4844], ["O", 0.2123, 0.6373, 0.1961], ["O", 0.3076, 0.4293, 0.3359], ["O", 0.4896, 0.7639, 0.209], ["Si", 0.2389, 0.3478, 0.6662], ["O", 0.3878, 0.1612, 0.5773], ["Si", 0.7015, 0.2617, 0.8069], ["Si", 0.103, 0.7372, 0.8117], ["O", 0.6389, 0.7138, 0.667], ["O", 0.9027, 0.3734, 0.6191], ["O", 0.2115, 0.1353, 0.3439], ["O", 0.3231, 0.7687, 0.2756], ["O", 0.0382, 0.5805, 0.8364], ["Dy", 0.2137, 0.0227, 0.6253], ["O", 0.8388, 0.72, 0.5398], ["O", 0.0241, 0.8111, 0.4769], ["O", 0.0111, 0.5653, 0.685], ["O", 0.0026, 0.0182, 0.3984], ["O", 0.2228, 0.2457, 0.43], ["O", 0.8069, 0.9905, 0.5541], ["O", 0.6695, 0.4442, 0.3571], ["Si", 0.0419, 0.5755, 0.3406], ["Si", 0.8744, 0.4717, 0.8454], ["Si", 0.4466, 0.2882, 0.8383], ["O", 0.3577, 0.9723, 0.491], ["O", 0.0458, 0.493, 0.5319], ["O", 0.5415, 0.2233, 0.8154], ["O", 0.3647, 0.9555, 0.6428], ["Si", 0.8824, 0.9993, 0.4363], ["Si", 0.6746, 0.0781, 0.7217], ["O", 0.7624, 0.2644, 0.3769], ["Si", 0.1567, 0.6453, 0.5567], ["O", 0.6329, 0.3195, 0.5307], ["O", 0.1004, 0.7339, 0.3215], ["O", 0.5681, 0.4376, 0.7251], ["O", 0.5889, 0.5095, 0.4864], ["Si", 0.6785, 0.5642, 0.8692], ["O", 0.2022, 0.2113, 0.6368], ["O", 0.7412, 0.9806, 0.7098], ["Si", 0.6, 0.3656, 0.4814], ["O", 0.5765, 0.9614, 0.519], ["Si", 0.5324, 0.3011, 0.5784], ["O", 0.0454, 0.2353, 0.5537], ["Si", 0.848, 0.379, 0.2589], ["O", 0.2547, 0.774, 0.7158], ["Dy", 0.8091, 0.6822, 0.4593], ["Dy", 0.7653, 0.6022, 0.7504], ["O", 0.3043, 0.7303, 0.527], ["Si", 0.3365, 0.6744, 0.2332], ["O", 0.2713, 0.8159, 0.8107], ["Si", 0.7397, 0.2574, 0.6307], ["Si", 0.3099, 0.1471, 0.3005], ["O", 0.3779, 0.4999, 0.6491], ["O", 0.4339, 0.8204, 0.4415], ["O", 0.6131, 0.9695, 0.3689], ["Si", 0.6868, 0.1085, 0.4014], ["O", 0.7343, 0.427, 0.4444], ["O", 0.4011, 0.3658, 0.7992], ["O", 0.4489, 0.588, 0.7367], ["O", 0.477, 0.2271, 0.3133], ["O", 0.9646, 0.4619, 0.2994], ["O", 0.4407, 0.6992, 0.3615], ["O", 0.3137, 0.5103, 0.4245], ["O", 0.8147, 0.5431, 0.8812], ["O", 0.1126, 0.388, 0.6686], ["O", 0.7285, 0.2064, 0.6842], ["O", 0.272, 0.9878, 0.2857], ["O", 0.4528, 0.2464, 0.4613], ["O", 0.5344, 0.674, 0.541], ["Dy", 0.7122, 0.7641, 0.5901], ["O", 0.0252, 0.7076, 0.7591], ["Si", 0.978, 0.0692, 0.5406], ["Si", 0.4024, 0.0839, 0.4486], ["O", 0.6888, 0.1218, 0.5956], ["O", 0.6755, 0.6727, 0.9075], ["Si", 0.4583, 0.8421, 0.3842], ["Si", 0.0101, 0.8167, 0.5326], ["O", 0.8619, 0.9184, 0.6387], ["O", 0.0969, 0.7565, 0.5612], ["O", 0.7153, 0.4014, 0.2684], ["Si", 0.5986, 0.3895, 0.3051], ["Si", 0.9984, 0.3296, 0.5198], ["H", 0.5084, 0.8436, 0.1897], ["H", 0.1131, 0.5737, 0.2027], ["H", 0.8437, 0.1716, 0.252], ["H", 0.8844, 0.4078, 0.18], ["H", 0.9713, 0.8152, 0.8485], ["H", 0.256, 0.0725, 0.8526], ["H", 0.3144, 0.8128, 0.7815], ["H", 0.6651, 0.7474, 0.8941]]}, "definitions": "The barrier for holes is the channel's valence edge less the insulator's, and that for electrons is the insulator's conduction edge less the channel's. By our own rule, the glass's valence edge passes over one filled level for every 20 anions, which in oxides usually puts it 0.2 to 0.7 eV under the highest, and with nitrogen can put it further. Its conduction edge passes over up to as many empty levels that are spread over fewer than ten atoms.", "run_times": ["r²SCAN and HSE06 on the channel in our DFT code, 2 runs (3 to 12 atoms): 22 to 28 s each on 16 vCPUs (AMD EPYC, Intel Xeon).", "melt, quench and vibrations of the glass with PET-MAD, 6 runs (115 atoms): 2,038 to 2,723 s each on 4 vCPUs (AMD EPYC).", "r²SCAN relaxation of the glass in our DFT code, 6 runs (115 atoms): 139 to 423 s each on 16 vCPUs (AMD EPYC, Intel Xeon).", "levels of the glass in our DFT code, once with HSE06 and twice with dielectric-dependent PBE0, 6 runs (115 atoms): 228 to 382 s each on 16 vCPUs (AMD EPYC, Intel Xeon).", "melt and quench of the film with PET-MAD, 16 runs (136 atoms): 993 to 2,637 s each on 4 vCPUs (AMD EPYC, Intel Xeon).", "relaxation of the sheet on the film with PET-MAD and D3, 16 runs (172 atoms): 380 to 764 s each on 4 vCPUs (AMD EPYC, Intel Xeon).", "r²SCAN+rVV10 relaxation of the stack in our DFT code, 16 runs (172 atoms): 60 to 128 s each on 16 vCPUs (AMD EPYC, Intel Xeon)."]}